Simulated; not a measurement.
{"formula": "Cs3Pb2I3Br4", "space_group": "Immm", "property": "electric field gradients and quadrupole couplings", "method": {"name": "r²SCAN+rVV10", "program": "dft", "known_error": "In our tests on 74 crystals, 83 quadrupole couplings of various elements lay typically 10% from the measured ones, and within 25% four times in five, though small ones can be far off."}, "notes": ["The gradients are for atoms at rest. Vzz is the tensor's principal value of largest size. A coupling is the size of eQVzz/h, for the isotope's tabulated quadrupole moment Q (Stone, IAEA, INDC(NDS)-0833, 2021). A site's number counts its element's sites in the structure's order.", "Spin–orbit coupling is left out, which can move the gradients at and beside Pb and I. In our tests it moved some heavy elements' by next to nothing, and Bi's in Bi₂Se₃ by over half.", "We haven't compared a gradient at Pb with measurement, so the known error doesn't cover it.", "The remaining notes are on the crystal's structure and ground state.", "Without spin–orbit coupling, the gap in r²SCAN+rVV10 of a halide of Tl or Pb is typically about 10% too narrow.", "With spin–orbit coupling a gap in r²SCAN+rVV10 is usually too narrow, so it needn't be nearer the real one than the gap without."], "structure": {"cell": {"a": 5.888, "b": 6.234, "c": 30.391}, "sites": [["Cs", "2a", 0, 0, 0], ["Cs", "4i", 0, 0, 0.1817], ["Pb", "4i", 0, 0, 0.3931], ["I", "2c", 0.5, 0.5, 0], ["I", "4j", 0.5, 0, 0.0957], ["Br", "4i", 0, 0, 0.2973], ["Br", "4j", 0.5, 0, 0.3939]], "relaxed_in": "r²SCAN+rVV10", "starting_structure": "a calculated one from the Alexandria database"}, "values": {"sites": {"Cs1": {"Vzz_1e21_V_per_m2": -1.87, "asymmetry": 0.54, "isotope": "133Cs", "quadrupole_coupling_size_MHz": 0.155, "highest_NQR_line_MHz": 0.032}, "Cs2": {"Vzz_1e21_V_per_m2": -3.9, "asymmetry": 0.26, "isotope": "133Cs", "quadrupole_coupling_size_MHz": 0.323, "highest_NQR_line_MHz": 0.069}, "Pb": {"Vzz_1e21_V_per_m2": 4.93, "asymmetry": 0.76}, "I1": {"Vzz_1e21_V_per_m2": 23.5, "asymmetry": 0.14, "isotope": "127I", "quadrupole_coupling_size_MHz": 391, "highest_NQR_line_MHz": 117}, "I2": {"Vzz_1e21_V_per_m2": 27.6, "asymmetry": 0.07, "isotope": "127I", "quadrupole_coupling_size_MHz": 458, "highest_NQR_line_MHz": 137}, "Br1": {"Vzz_1e21_V_per_m2": 13.1, "asymmetry": 0.18, "Vzz_axis": "along c (towards a neighbouring Pb)", "isotope": "79Br", "quadrupole_coupling_size_MHz": 97.5, "highest_NQR_line_MHz": 49.0}, "Br2": {"Vzz_1e21_V_per_m2": 19.8, "asymmetry": 0.16, "Vzz_axis": "along a (towards a neighbouring Pb)", "isotope": "79Br", "quadrupole_coupling_size_MHz": 148, "highest_NQR_line_MHz": 74.4}}}, "ground_state": {"method": "r²SCAN+rVV10", "program": "dft", "energy_above_hull_meV_per_atom": 54, "magnetic_order": "none"}, "notes_on_the_results": {"notes": ["By Löwdin's projections, Br1's p orbital along the axis of Vzz holds 1.70 electrons, and the two across it 1.89 each on average; Br2's p orbital along the axis of Vzz holds 1.65 electrons, and the two across it 1.89 each on average. These counts move charge from anions to cations, so they compare only between sites with like neighbours, and to about 0.03 electron. In our tests such counts followed large changes of a gradient, but not always those of about 10%."]}, "run_times": {"this_property": ["r²SCAN+rVV10 single point with electric field gradients (12 atoms, 80 k-points): 55 s on 4 vCPUs (Intel Xeon).", "r²SCAN+rVV10 single point (12 atoms, 80 k-points): 85 s on 4 vCPUs (Intel Xeon).", "Together these used 9.3 vCPU-minutes."]}}